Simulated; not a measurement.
{"formula": "RbTlCu2Se2", "space_group": "Cmcm", "property": "Bader charges", "method": {"name": "r²SCAN+rVV10, with Bader's analysis of the density", "program": "our DFT code", "known_error": "In our tests on over 100 crystals, our DFT code's and VASP's mean charges of an element differed by 0.01 e in the median, and by about 0.3 e at most, in perchlorates, where our DFT code's match a calculation with all the electrons."}, "notes": ["A Bader charge is not an oxidation state: in a salt it's usually smaller, and in an alloy it also counts how the atoms share the space.", "Our own script averages the atoms' charges, and gives any maximum of the density on a bond between two like atoms of a non-metal or metalloid to those atoms.", "The values leave out spin–orbit coupling.", "The remaining notes are on the crystal's structure and ground state.", "r²SCAN+rVV10 puts Cu's and Ag's filled d levels too high, so such a compound's gap is typically 0.6 to 1.1 eV too narrow, and can close.", "With spin–orbit coupling a gap in r²SCAN+rVV10 is usually too narrow, so it needn't be nearer the real one than the gap without."], "values": {"mean_charges_e": {"Rb": 0.79, "Tl": 0.46, "Cu": 0.19, "Se": -0.81}, "mean_basin_volumes_Å3": {"Rb": 27.3, "Tl": 30.4, "Cu": 17.8, "Se": 34.2}}, "structure": {"cell": {"a": 9.271, "b": 13.309, "c": 5.244}, "sites": [["Rb", "4c", 0, 0.1583, 0.25], ["Tl", "4c", 0, 0.6389, 0.25], ["Cu", "8e", 0.2747, 0, 0], ["Se", "8g", 0.2421, 0.3619, 0.25]], "relaxed_in": "r²SCAN+rVV10", "starting_structure": "a calculated one from the Alexandria database"}, "ground_state": {"method": "r²SCAN+rVV10", "program": "our DFT code", "energy_above_hull_meV_per_atom": 57, "magnetic_order": "none"}, "run_times": {"this_property": ["Our DFT code, r²SCAN+rVV10 single point with Bader charges (12 atoms, 120 k-points): 45 s on 4 vCPUs (Intel Xeon)."]}}